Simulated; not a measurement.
{"formula": "ZnCr2O4", "space_group": "Fd-3m", "property": "relaxed structure and ground state", "method": {"name": "revPBE+D3", "program": "dft", "in_general": "The crystal is relaxed with density functional theory in a plane-wave PAW code, using revPBE+D3, with spin. That is revPBE, a GGA functional, with the D3(BJ) correction for dispersion forces. DFT starts from a learned potential's guess (PET-MAD or PET-OMat) where that lies near the starting structure, and from the starting structure too where the guess goes far. A few collinear magnetic orders are tried wherever a moment survives, and the relaxation keeps the starting symmetry unless such an order lowers it. All this is at 0 K, for perfectly ordered crystals, without zero-point energy, spin–orbit coupling or a Hubbard U."}, "values": {"volume_Å3_per_atom": 10.36, "density_g_per_cm3": 5.34, "formation_energy_eV_per_atom": -1.777, "band_gap_eV": 1.71, "least_direct_gap_eV": 1.71, "magnetic_order": "antiferromagnetic", "net_spin_moment_μB_per_formula_unit": 0.0, "largest_atomic_spin_moment_μB": 2.34}, "structure": {"origin_choice": 2, "cell": {"a": 8.34}, "sites": [["Zn", "8a", 0.125, 0.125, 0.125], ["Cr", "16d", 0.5, 0.5, 0.5], ["O", "32e", 0.2611, 0.2611, 0.2611]], "relaxed_in": "revPBE+D3", "starting_structure": "a measured one from the Crystallography Open Database", "before_relaxation": {"space_group": "Fd-3m", "origin_choice": 2, "cell": {"a": 8.329}, "sites": [["Zn", "8a", 0.125, 0.125, 0.125], ["Cr", "16d", 0.5, 0.5, 0.5], ["O", "32e", 0.2666, 0.2666, 0.2666]]}}, "measured": ["Measured at 298 K: a = 8.329 Å (Levy, American Mineralogist, 2005; COD 9003703). The relaxed volume is 0.4% larger. In the measured cell, the relaxed fractional coordinates put every atom within 0.08 Å of its measured place."], "notes_on_the_results": {"notes": ["Relaxed ZnCr₂O₄: space group Fd-3m, 14 atoms in the primitive cell, 10.36 Å³ per atom, 5.34 g/cm³", "Neighbours: Zn has 4 O at 1.97 Å [ZnO₄ tetrahedron]. Cr has 6 O at 2.00 Å [CrO₆ octahedron, angles 85 to 95°]. O has 1 Zn at 1.97 Å and 3 Cr at 2.00 Å. The shortest Cr–Cr distance is 2.95 Å, Zn–Cr 3.46 Å and Zn–Zn 3.61 Å.", "Formation energy: −1.777 eV per atom, from hcp Zn (space group P6_3/mmc), antiferromagnetic bcc Cr (space group Im-3m) and O₂ molecules.", "Magnetism: antiferromagnetic, with no net moment. Spins are opposed in 2/3 of the Cr–Cr pairs at 2.95 Å. The spins form (210) layers 0.9 Å apart, two up and two down. The moments within atomic spheres, whose radii are about 0.4 of each atom's shortest bond and so grow with it, are Cr ±2.34 μB.", "This is the lowest state found from six collinear starts. On the structure relaxed from parallel spins, rougher runs with fewer k-points give the states these energies in meV per Cr, by the share of Cr–Cr pairs that are opposed: this order (2/3 at 2.96 Å and 1/3 at 5.13 Å), −59; 2/3 at 2.96 Å and 2/3 at 5.13 Å, −54; half at 2.96 Å and half at 5.13 Å, −41; 1/3 at 2.96 Å and 2/3 at 5.13 Å, −31; parallel, 0. With each relaxed and with the full k-points, this state lies 67 meV per Cr below parallel spins. The list leaves out the state without moments, which lies at +1368.", "This order strains the crystal by up to 0.5% and shifts atoms by up to 0.02 Å, which is averaged out in the structure above.", "Band gap (revPBE+D3): 1.71 eV, direct. That is in the zone of the magnetic cell, which is twice as large as the crystal's primitive cell and folds its bands."]}, "run_times": {"this_calculation": ["revPBE+D3 single point, 10 runs: from 1 s (14 atoms, 4×4×4 k-mesh, light settings) to 66 s (28 atoms, 150 k-points, spin-polarised) on 4 vCPUs (Intel Xeon), summing to 2.5 min.", "revPBE+D3 relaxation (14 atoms, 4×4×4 k-mesh, spin-polarised, 4 steps): 13 s on 4 vCPUs (Intel Xeon).", "revPBE+D3 relaxation, 2 runs (28 atoms, 36 k-points, spin-polarised, 6 steps): 63 s to 1.9 min each on 16 vCPUs (Intel Xeon).", "revPBE+D3 single point with band energies, 3 runs (28 atoms, 150 k-points, spin-polarised): from 40 s (bands at 19 k-points) to 57 s (bands at 65 k-points) on 16 vCPUs (Intel Xeon), summing to 2.4 min.", "s-dftd3, D3 dispersion energies at several volumes (14 atoms): 1 s on 4 vCPUs (AMD EPYC).", "Together these used 97 vCPU-minutes."]}}